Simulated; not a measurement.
{"formula": "Ag5F", "space_group": "Cmmm", "property": "orbital make-up of the electronic states", "method": {"name": "r²SCAN, with Löwdin's projections of the states", "program": "our DFT code", "known_error": "In our tests on 61 crystals, our DFT code and VASP agreed within 0.05 eV on a centre and 1 point on a share nine times in ten, but another choice of orbitals often changes a share by 10 to 60% of itself, and typically moves a centre by 0.1 eV, or by 0.3 for an early metal's d and 0.7 for a metal's p."}, "notes": ["Our DFT code projects the states on free atoms' orbitals, made orthogonal by Löwdin's method, and our own script averages over energy, so counts and shares are approximate.", "A shell's centre is the mean energy of the middle 80% of its filled states, over all its element's atoms, and its marks are the means around their 10% and 90% points. Its count includes its share of the bonds, so a formally empty shell has one too.", "What a shell has below the lowest energy that is counted, as in the 2s bands of N, O and F, is left out, so its count can be short.", "Energies are from the Fermi level, and states are counted down to −12 eV. A shell may have gaps between its marks, so its centre is a mean and needn't be a level. Weight in a distant band can pull a mark far out, and the centre too.", "Densities of states are of both spins, and are converged to about 5%, except beside narrow peaks and in dips. Those at the Fermi level are averaged over about 0.1 eV, so beside a steep edge they take in its tail."], "caution": "Some of these results are doubtful; see the notes after them.", "structure": {"cell": {"a": 4.865, "b": 13.767, "c": 2.909}, "sites": [["Ag", "2a", 0, 0, 0], ["Ag", "4i", 0, 0.3613, 0], ["Ag", "4j", 0, 0.1844, 0.5], ["F", "2c", 0.5, 0, 0.5]], "relaxed_in": "r²SCAN", "starting_structure": "a calculated one from the Alexandria database"}, "values": {"filled_shells": {"Ag 4d": {"electrons_per_atom": 9.9, "centre_eV": -4.32, "lower_mark_eV": -5.8, "upper_mark_eV": -3.0}, "F 2p": {"electrons_per_atom": 5.7, "centre_eV": -5.0, "lower_mark_eV": -6.6, "upper_mark_eV": -2.5}}, "states_at_the_fermi_level_per_eV_per_atom": 0.23, "mean_states_per_eV_per_atom_in_ranges_from_the_fermi_level": {"−1.5 to 0 eV": 0.21, "−0.3 to 0 eV": 0.23, "0 to 0.3 eV": 0.21, "0 to 1.5 eV": 0.21}, "shares_at_the_fermi_level_percent": {"Ag 4d": 15, "F 2p": 6, "the rest": 79}, "states_at_the_fermi_level_per_eV_per_atom_of_its_element": {"Ag 4d": 0.041, "F 2p": 0.086}}, "ground_state": {"method": "r²SCAN", "program": "our DFT code", "energy_above_hull_meV_per_atom": 87, "magnetic_order": "none"}, "notes_on_the_results": {"notes": ["Within 1.5 eV of the Fermi level the density of states, per eV and atom and averaged over about 0.1 eV, is highest (0.24) at −0.20 eV. Within 1.5 eV of the Fermi level it is lowest (0.18) at the upper end of that range.", "The rest of the states lies in shells that aren't named, such as most elements' outer s, or in no orbital, as between the atoms. At the Fermi level it is so large that the named shells are a poor description. Most metals' empty p shells aren't projected on, so their neighbours' counts and shares take in part of that weight."]}, "run_times": {"this_property": ["Our DFT code, r²SCAN single point with density of states (6 atoms, 768 k-points, 4,312-point k-mesh for the density of states): 31 s on 16 vCPUs (Intel Xeon)."]}}